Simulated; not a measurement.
{"formula": "Tl2UCl4F2", "space_group": "C2/m", "property": "effective masses", "method": {"name": "r²SCAN+rVV10 without spin–orbit coupling or phonons, as the bare bands' conductivity masses, averaged over each edge's carriers at 300 K", "program": "The DFT code and BoltzTraP2 26.3.1"}, "notes": ["A carrier's mass is the harmonic mean over directions.", "The distance to the next band is the least at one k-point, among the states within 0.1 eV of the edge.", "The masses are averaged over magnetic domains.", "The moments are held in their order, which a real crystal may have lost at 300 K. Another order, even of nearly the same energy, can halve or double a heavy mass.", "Values are capped at 50 mₑ. A heavier mass is only rough, and the interpolation's noise can make it far too light.", "The magnetic cell is 4 times as large as the crystal's primitive cell. That folds the bands, so the next band can be the same one, brought from another wavevector.", "In reality an actinide's 5f bands are much changed by spin–orbit coupling and by correlation, which are left out, so the figures for any edge that is made of them are only a rough guide.", "The remaining notes are on the crystal's structure and ground state.", "A partly filled 5f shell has several states in r²SCAN, and a calculation can end in one that is up to 0.1 eV per atom above the lowest, with another gap and another ranking of the magnetic orders. In our tests against measurement, r²SCAN bound uranium's fluorides and chlorides too strongly, by 0.06 to 0.24 eV per atom, and most at its highest valences.", "The ground state's moments on uranium are the spins alone, without the orbital moments that spin–orbit coupling brings. The real moments on uranium, and their order, may be quite different, or they may vanish.", "r²SCAN puts the filled 5f levels of uranium too high and the empty ones too low, so the real gap may be much wider than r²SCAN's, as it was by 1.5 to 2 eV in our tests of three dioxides.", "With spin–orbit coupling a gap in r²SCAN+rVV10 is usually too narrow, so it needn't be nearer the real one than the gap without.", "r²SCAN+rVV10 can choose the wrong magnetic order, or give one to a crystal that really has none."], "caution": "Some of these results are doubtful; see the notes after them.", "structure": {"cell": {"a": 11.202, "b": 7.505, "c": 5.463, "beta": 98.14}, "sites": [["Tl", "4i", 0.3377, 0, 0.6917], ["U", "2a", 0, 0, 0], ["Cl", "8j", 0.1118, 0.2592, 0.7822], ["F", "4i", 0.1418, 0, 0.2881]], "relaxed_in": "r²SCAN+rVV10", "starting_structure": "a calculated one from the Alexandria database"}, "values": {"electron_mass_mₑ": "over 50", "electron_masses_by_direction_mₑ": {"at 28° from c": "over 50", "along b": "over 50", "at 8° from [101]": "over 50"}, "electron_density_of_states_mass_mₑ": 25, "effective_density_of_conduction_states_at_300_K_per_cm3": 3.2e+21, "distance_to_the_next_conduction_band_of_its_spin_eV": 0.0, "hole_mass_mₑ": "over 50", "hole_masses_by_direction_mₑ": {"at 19° from c": "over 50", "along b": "over 50", "at 19° from the normal to the bc plane": "over 50"}, "hole_density_of_states_mass_mₑ": 22, "effective_density_of_valence_states_at_300_K_per_cm3": 2.6e+21, "distance_to_the_next_valence_band_of_its_spin_eV": 0.0}, "ground_state": {"method": "r²SCAN+rVV10", "program": "dft", "energy_above_hull_meV_per_atom": 26, "magnetic_order": "antiferromagnetic"}, "notes_on_the_results": {"notes": ["Electrons: 91 mₑ at 28° from c, 150 along b and 580 at 8° from [101], with a harmonic mean of 150. Their density-of-states mass, with all bands and valleys, is 25.3 mₑ. At the edge's own wavevector, the next band of its spin lies 0.03 eV higher. Among the states within 0.1 eV of the edge, that vertical distance falls to zero.", "Holes: 180 mₑ at 19° from c, 270 along b and 1600 at 19° from the normal to the bc plane, with a harmonic mean of 310. Their density-of-states mass, with all bands and valleys, is 21.9 mₑ. At the edge's own wavevector, the next band of its spin lies 0.02 eV lower. Among the states within 0.1 eV of the edge, that vertical distance falls to zero.", "The gap of these bands, 1.43 eV, is well under HSE06's, 3.62, so their edges may be other states than the real ones, or have other shapes.", "The remaining notes are on the crystal's structure and ground state.", "In its magnetic order, a distortion strains the crystal by up to 0.3% and shifts atoms by up to 0.06 Å, which is averaged out in the structure that is given.", "The ground state's band edges weren't searched for again with spin–orbit coupling, so its gap with that may be too wide."], "on_the_method": {"known_error": "We have no test on magnets or on bands as narrow as its electrons' and holes', whose masses depend strongly on the functional, and whose real carriers often hop as small polarons."}}, "run_times": {"this_property": ["r²SCAN+rVV10 single point with band energies, 5 runs (36 atoms, 64 k-points, spin-polarised): from 3.1 min (bands at 1 k-point) to 9.9 min (bands at 320 k-points) on 16 vCPUs (Intel Xeon), summing to 29 min.", "BoltzTraP2, band interpolation and Boltzmann transport (36 atoms, 24 bands, 37 irreducible k-points): 4 s on 4 vCPUs (AMD EPYC).", "Together these used 7.6 vCPU-hours."]}}